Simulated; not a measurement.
{"formula": "InSb3", "space_group": "Cmcm", "property": "plasma frequency and Fermi velocity", "method": {"name": "r²SCAN+rVV10", "program": "The DFT code and BoltzTraP2 26.3.1", "known_error": "In our tests on 28 metals, its plasma frequencies missed the measured ones by 13% in the median and were mostly too high, most of all in the magnets Fe and FeSn, at 1.7 and 2.6 times the measured."}, "notes": ["The sums over the Fermi surface are at 300 K, without spin–orbit coupling. The plasma frequency is Drude's, unscreened. All electrons are taken to have one mean free path λ, which isn't calculated. Correlations that make electrons heavier are left out."], "caution": "Some of these results are doubtful; see the notes after them.", "values": {"plasma_frequency_eV": 5.06, "rms_fermi_velocity_1e5_m_per_s": 8.86, "resistivity_times_mean_free_path_1e-16_ohm_m2": 18.9, "lowest_plasma_frequency_eV": 3.87, "highest_plasma_frequency_eV": 6.7, "resistivity_times_mean_free_path_along_best_axis_1e-16_ohm_m2": 11.5, "resistivity_times_mean_free_path_along_worst_axis_1e-16_ohm_m2": 29.8}, "structure": {"cell": {"a": 8.662, "b": 8.976, "c": 6.017}, "sites": [["In", "4c", 0, 0.2319, 0.25], ["Sb", "4c", 0, 0.7292, 0.25], ["Sb", "8g", 0.2414, 0.5126, 0.25]], "relaxed_in": "r²SCAN+rVV10", "starting_structure": "a calculated one from the Alexandria database"}, "ground_state": {"method": "r²SCAN+rVV10", "program": "dft", "energy_above_hull_meV_per_atom": 73, "magnetic_order": "none"}, "notes_on_the_results": {"notes": ["The plasma frequency is 6.70 eV along c, 4.13 along a and 3.87 along b, with a root mean square of 5.06. On their own k-mesh, these sums have 0.36 states per eV and atom at the Fermi level.", "The resistivity times λ is 11.5 × 10⁻¹⁶ Ω m² along c, 26.1 along a and 29.8 along b, with a harmonic mean of 18.9.", "A check of the slopes at some points suggests that the interpolation makes the plasma frequency about 6% too low."]}, "run_times": {"this_property": ["r²SCAN+rVV10 single point with band energies, 21 runs (8 atoms, 200 k-points): from 4 s (bands at 63 k-points) to 3.7 min (bands at 2,474 k-points) on 16 vCPUs, summing to 19 min.", "BoltzTraP2, band interpolation and Boltzmann transport, 5 runs (8 atoms): from 11 s (7 bands, 63 irreducible k-points) to 48 s (8 bands, 2,651 irreducible k-points) on 4 vCPUs (Intel Xeon), summing to 1.9 min.", "BoltzTraP2, band interpolation and Boltzmann transport, 2 runs (8 atoms, 8 bands): 2.8 min (7,187 irreducible k-points) and 17 min (14,840 irreducible k-points) on 32 vCPUs.", "Together these used 16 vCPU-hours."]}}